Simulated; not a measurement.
{"material": "monolayer WSSe (S side down) on Co(0001)", "family": "contacts to monolayer semiconductors", "design": {"channel": "S-down-WSSe", "contact": "Co", "face": null}, "system": "monolayer WSSe (S side down) on Co(0001)", "channel": "WSSe (S side down)", "contact": "Co", "contact_structure": "hcp", "contact_face": "(0001)", "method": "One unstrained sheet on a slab of the contact, relaxed in r²SCAN+rVV10 by our DFT code, with 0.1 eV of Gaussian smearing, from a structure that the learned potential PET-MAD had chosen and relaxed. The free sheet's HSE06 band edges, with spin–orbit shifts from r²SCAN in VASP, are placed by the electrostatic potential at the sheet's innermost atoms. The values are the cells' weighted mean.", "check_against_measurements": {"summary": "Against published spectra of 18 monolayers on clean conductors (such as those of Bruix et al.), hole barriers were 0.20 eV off (root mean square, and 0.64 at worst), and the change from one channel to another 0.13 eV off, while three monolayer transistors' electron barriers (Xing et al. and Liu et al.) were 0.16 to 0.63 eV under the calculated ones. The change from one contact to another is much less sure: in those spectra it was 0.23 eV off, no better than predicting no change (0.20), and in devices, mostly of thicker flakes that were calculated as one sheet, it was 0.34 eV off against 0.42, a gain that rests on one laboratory's series, with only 5 of 14 large calculated changes measured at half their size or more. One more measured contact gave no result, as its relaxation didn't settle. A later comparison, with one spectrum each of MoSSe, WSSe, PtTe₂, phosphorene, arsenene and PbI₂ (such as that of Sakano et al.), was worse: their hole barriers were 0.38 eV off (0.73 for phosphorene), and a change of channel 0.41 eV, against 0.73 for predicting none. Beyond those, only the dichalcogenides of Mo and W, PtSe₂, InSe and GaSe were compared. The other properties, the metallic compounds and most of the other contacts weren't.", "properties": {"electron barrier": {"bar": "missed, with an error of 0.23 eV in a change of contact in spectra, against 0.20 for predicting no change, though it met the bar in devices and, over all the spectra, for a change of channel", "least_change_taken_as_resolved": "0.45 eV"}, "hole barrier": {"bar": "missed, with an error of 0.23 eV in a change of contact in spectra, against 0.20 for predicting no change, though it met the bar in devices and, over all the spectra, for a change of channel", "least_change_taken_as_resolved": "0.45 eV"}}, "failed": {"a barrier's change between two contacts, against spectra": "an error in a change of 0.23 eV, against a bar of 0.40 and 0.20 for predicting no change, though it beat that against devices"}}, "limits": "This is an ideal, clean and static contact to an undoped sheet, unlike a metal that is evaporated straight onto one. The free sheet's edges are moved rigidly, which leaves out the contact's screening of the gap and the mixing of their states. Barriers read from transistors can be far lower. Only pure Fe, Co and Ni have spin, and no charge density wave is looked for. The sheet can shift one thin slab's work function by up to about 0.3 eV.", "notes": ["its edges are moved with the potential at its middle, so once carriers enter a band that lies on one side, the barriers can be off by about 0.3 eV"], "caution": "Some of these results are doubtful; see the notes after them.", "definitions": "The electron barrier is the sheet's conduction edge less the Fermi level, and the hole barrier the Fermi level less its valence edge. The spacing is between the two facing planes of atoms. The work of separation parts the two without letting either relax.", "free_sheet": {"structure": "Janus 2H", "lattice_A": [3.233, 3.233], "ionisation_energy_eV": 5.964, "electron_affinity_eV": 4.034}, "values": {"electron_barrier_eV": 0.576, "hole_barrier_eV": 1.354, "work_function_of_slab_underside_eV": 5.136, "vacuum_level_change_on_adding_sheet_eV": -1.228, "rigid_work_of_separation_J_per_m2": 1.12, "spacing_between_outer_planes_A": 2.265}, "cells": [{"contact_thickness": "5 planes", "contact_strains": [-0.008, -0.008], "area_A2": 36.21, "weight": 0.5, "values": {"electron_barrier_eV": 0.583, "hole_barrier_eV": 1.347, "work_function_of_slab_underside_eV": 5.131, "vacuum_level_change_on_adding_sheet_eV": -1.216, "rigid_work_of_separation_J_per_m2": 1.113, "spacing_between_outer_planes_A": 2.264}, "largest_force_eV_per_A": 0.01, "structure_from_learned_potential": {"cell_A": [[6.466, 0.0, 0.0], [-3.233, 5.6, 0.0], [0.0, 0.0, 27.04]], "symbols": ["W", "S", "Se", "W", "S", "Se", "W", "S", "Se", "W", "S", "Se", "Co", "Co", "Co", "Co", "Co", "Co", "Co", "Co", "Co", "Co", "Co", "Co", "Co", "Co", "Co", "Co", "Co", "Co", "Co", "Co", "Co", "Co", "Co", "Co", "Co", "Co", "Co", "Co", "Co", "Co", "Co", "Co", "Co", "Co", "Co"], "positions_A": [[5.077, 0.257, 18.376], [5.038, 2.092, 16.815], [5.059, 2.144, 20.026], [3.418, 3.054, 18.316], [3.454, 4.974, 16.814], [3.489, 4.928, 20.026], [8.328, 0.296, 18.316], [8.312, 2.124, 16.616], [8.311, 2.124, 20.04], [6.716, 3.02, 18.316], [6.74, 4.905, 16.815], [6.684, 4.895, 20.024], [0.005, -0.048, 14.739], [2.311, 0.825, 14.718], [0.484, 2.384, 14.717], [-1.385, 3.998, 14.635], [4.656, 1.626, 14.739], [2.747, 3.188, 14.718], [0.881, 4.817, 14.74], [-0.462, 1.333, 12.798], [1.847, 2.133, 12.798], [0.0, 3.733, 12.798], [-1.847, 5.333, 12.798], [4.157, 2.933, 12.798], [2.309, 4.533, 12.798], [3.695, 0.533, 12.798], [0.0, 0.0, 10.849], [2.309, 0.8, 10.849], [0.462, 2.4, 10.849], [-1.386, 4.0, 10.849], [4.619, 1.6, 10.849], [2.771, 3.2, 10.849], [0.924, 4.8, 10.849], [-0.462, 1.333, 8.895], [1.847, 2.133, 8.895], [0.0, 3.733, 8.895], [-1.847, 5.333, 8.895], [4.157, 2.933, 8.895], [2.309, 4.533, 8.895], [3.695, 0.533, 8.895], [0.0, 0.0, 7.0], [2.309, 0.8, 7.0], [0.462, 2.4, 7.0], [-1.386, 4.0, 7.0], [4.619, 1.6, 7.0], [2.771, 3.2, 7.0], [0.924, 4.8, 7.0]]}, "structure_after_dft": {"cell_A": [[6.466, 0.0, 0.0], [-3.233, 5.6, 0.0], [0.0, 0.0, 27.04]], "symbols": ["W", "S", "Se", "W", "S", "Se", "W", "S", "Se", "W", "S", "Se", "Co", "Co", "Co", "Co", "Co", "Co", "Co", "Co", "Co", "Co", "Co", "Co", "Co", "Co", "Co", "Co", "Co", "Co", "Co", "Co", "Co", "Co", "Co", "Co", "Co", "Co", "Co", "Co", "Co", "Co", "Co", "Co", "Co", "Co", "Co"], "positions_A": [[5.079, 0.258, 18.625], [5.036, 2.092, 17.04], [5.062, 2.139, 20.294], [3.452, 3.076, 18.58], [3.455, 4.978, 17.04], [3.483, 4.932, 20.295], [8.332, 0.258, 18.58], [8.312, 2.124, 17.009], [8.312, 2.125, 20.277], [6.685, 3.04, 18.58], [6.745, 4.905, 17.04], [6.692, 4.903, 20.295], [0.014, -0.064, 14.825], [2.326, 0.832, 14.74], [0.481, 2.37, 14.738], [-1.386, 4.0, 14.685], [4.667, 1.643, 14.826], [2.737, 3.199, 14.738], [0.861, 4.819, 14.826], [-0.462, 1.333, 12.807], [1.847, 2.133, 12.807], [0.0, 3.733, 12.807], [-1.847, 5.333, 12.807], [4.157, 2.933, 12.807], [2.309, 4.533, 12.807], [3.695, 0.533, 12.807], [0.0, 0.0, 10.777], [2.309, 0.8, 10.777], [0.462, 2.4, 10.777], [-1.386, 4.0, 10.777], [4.619, 1.6, 10.777], [2.771, 3.2, 10.777], [0.924, 4.8, 10.777], [-0.462, 1.333, 8.736], [1.847, 2.133, 8.736], [0.0, 3.733, 8.736], [-1.847, 5.333, 8.736], [4.157, 2.933, 8.736], [2.309, 4.533, 8.736], [3.695, 0.533, 8.736], [0.0, 0.0, 6.788], [2.309, 0.8, 6.788], [0.462, 2.4, 6.788], [-1.386, 4.0, 6.788], [4.619, 1.6, 6.788], [2.771, 3.2, 6.788], [0.924, 4.8, 6.788]]}}, {"contact_thickness": "6 planes", "contact_strains": [-0.008, -0.008], "area_A2": 36.21, "weight": 0.5, "values": {"electron_barrier_eV": 0.569, "hole_barrier_eV": 1.361, "work_function_of_slab_underside_eV": 5.142, "vacuum_level_change_on_adding_sheet_eV": -1.24, "rigid_work_of_separation_J_per_m2": 1.127, "spacing_between_outer_planes_A": 2.266}, "largest_force_eV_per_A": 0.021, "structure_from_learned_potential": {"cell_A": [[6.466, 0.0, 0.0], [-3.233, 5.6, 0.0], [0.0, 0.0, 28.985]], "symbols": ["W", "S", "Se", "W", "S", "Se", "W", "S", "Se", "W", "S", "Se", "Co", "Co", "Co", "Co", "Co", "Co", "Co", "Co", "Co", "Co", "Co", "Co", "Co", "Co", "Co", "Co", "Co", "Co", "Co", "Co", "Co", "Co", "Co", "Co", "Co", "Co", "Co", "Co", "Co", "Co", "Co", "Co", "Co", "Co", "Co", "Co", "Co", "Co", "Co", "Co", "Co", "Co"], "positions_A": [[0.647, -0.145, 20.262], [0.683, 1.774, 18.76], [0.718, 1.728, 21.971], [-0.927, 2.657, 20.322], [-0.967, 4.492, 18.761], [-0.945, 4.544, 21.972], [3.944, -0.179, 20.262], [3.968, 1.706, 18.76], [3.913, 1.696, 21.97], [2.323, 2.696, 20.262], [2.307, 4.525, 18.562], [2.306, 4.524, 21.985], [-0.024, -0.012, 16.665], [2.31, 0.798, 16.582], [0.467, 2.352, 16.685], [-1.348, 4.026, 16.685], [4.576, 1.617, 16.686], [2.773, 3.226, 16.664], [0.946, 4.784, 16.663], [-0.462, 1.333, 14.744], [1.847, 2.133, 14.744], [0.0, 3.733, 14.744], [-1.847, 5.333, 14.744], [4.157, 2.933, 14.744], [2.309, 4.533, 14.744], [3.695, 0.533, 14.744], [0.0, 0.0, 12.795], [2.309, 0.8, 12.795], [0.462, 2.4, 12.795], [-1.386, 4.0, 12.795], [4.619, 1.6, 12.795], [2.771, 3.2, 12.795], [0.924, 4.8, 12.795], [-0.462, 1.333, 10.85], [1.847, 2.133, 10.85], [0.0, 3.733, 10.85], [-1.847, 5.333, 10.85], [4.157, 2.933, 10.85], [2.309, 4.533, 10.85], [3.695, 0.533, 10.85], [0.0, 0.0, 8.895], [2.309, 0.8, 8.895], [0.462, 2.4, 8.895], [-1.386, 4.0, 8.895], [4.619, 1.6, 8.895], [2.771, 3.2, 8.895], [0.924, 4.8, 8.895], [-0.462, 1.333, 7.0], [1.847, 2.133, 7.0], [0.0, 3.733, 7.0], [-1.847, 5.333, 7.0], [4.157, 2.933, 7.0], [2.309, 4.533, 7.0], [3.695, 0.533, 7.0]]}, "structure_after_dft": {"cell_A": [[6.466, 0.0, 0.0], [-3.233, 5.6, 0.0], [0.0, 0.0, 28.985]], "symbols": ["W", "S", "Se", "W", "S", "Se", "W", "S", "Se", "W", "S", "Se", "Co", "Co", "Co", "Co", "Co", "Co", "Co", "Co", "Co", "Co", "Co", "Co", "Co", "Co", "Co", "Co", "Co", "Co", "Co", "Co", "Co", "Co", "Co", "Co", "Co", "Co", "Co", "Co", "Co", "Co", "Co", "Co", "Co", "Co", "Co", "Co", "Co", "Co", "Co", "Co", "Co", "Co"], "positions_A": [[0.682, -0.122, 20.566], [0.686, 1.781, 19.026], [0.713, 1.734, 22.28], [-0.924, 2.66, 20.61], [-0.967, 4.494, 19.026], [-0.94, 4.54, 22.28], [3.916, -0.158, 20.566], [3.976, 1.706, 19.026], [3.922, 1.705, 22.28], [2.33, 2.66, 20.566], [2.31, 4.526, 18.997], [2.309, 4.526, 22.263], [-0.035, -0.003, 16.722], [2.309, 0.8, 16.68], [0.476, 2.342, 16.807], [-1.343, 4.04, 16.807], [4.561, 1.616, 16.807], [2.786, 3.232, 16.724], [0.944, 4.771, 16.723], [-0.462, 1.333, 14.813], [1.847, 2.133, 14.813], [0.0, 3.733, 14.813], [-1.847, 5.333, 14.813], [4.157, 2.933, 14.813], [2.309, 4.533, 14.813], [3.695, 0.533, 14.813], [0.0, 0.0, 12.735], [2.309, 0.8, 12.735], [0.462, 2.4, 12.735], [-1.386, 4.0, 12.735], [4.619, 1.6, 12.735], [2.771, 3.2, 12.735], [0.924, 4.8, 12.735], [-0.462, 1.333, 10.766], [1.847, 2.133, 10.766], [0.0, 3.733, 10.766], [-1.847, 5.333, 10.766], [4.157, 2.933, 10.766], [2.309, 4.533, 10.766], [3.695, 0.533, 10.766], [0.0, 0.0, 8.691], [2.309, 0.8, 8.691], [0.462, 2.4, 8.691], [-1.386, 4.0, 8.691], [4.619, 1.6, 8.691], [2.771, 3.2, 8.691], [0.924, 4.8, 8.691], [-0.462, 1.333, 6.758], [1.847, 2.133, 6.758], [0.0, 3.733, 6.758], [-1.847, 5.333, 6.758], [4.157, 2.933, 6.758], [2.309, 4.533, 6.758], [3.695, 0.533, 6.758]]}}], "notes_on_the_results": {"notes": ["the sheet is polar, so its ionisation energy and affinity are those of the side that faces the contact; on the free sheet's far side the vacuum level differs from that side's by −0.71 eV, in r²SCAN", "the sheet is chemically bound, by over 1 J/m², so mixed states may lie in its gap, and the barriers only say where the free sheet's edges would lie"]}, "run_times": ["starting structure from the learned potential PET-MAD, 2 runs (47 to 54 atoms): 40 to 53 s each on 16 vCPUs (AMD EPYC).", "r²SCAN+rVV10 relaxation in our DFT code (47 atoms): 1,125 s on 16 vCPUs (AMD EPYC).", "r²SCAN+rVV10 single point in our DFT code, 2 runs (47 to 54 atoms): 486 to 1,893 s each on 60 vCPUs (AMD EPYC, Intel Xeon).", "r²SCAN+rVV10 single points on the whole and its two parts in our DFT code (47 atoms): 487 s on 16 vCPUs (AMD EPYC).", "r²SCAN+rVV10 relaxation in our DFT code (54 atoms): 2,028 s on 60 vCPUs (Intel Xeon).", "r²SCAN+rVV10 single points on the whole and its two parts in our DFT code (54 atoms): 266 s on 60 vCPUs (AMD EPYC)."]}